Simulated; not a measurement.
{"property": "adsorption energy", "adsorbate": "NMe3", "adsorbate_name": "trimethylamine", "adsorbate_formula": "C3H9N", "surface": "bare NiSi(010), in the setting Pnma, whose b is the shortest axis", "series": ["Adsorption of ammonia and the methylamines on bare NiSi(010), in the setting Pnma, whose b is the shortest axis, changing the number of methyl groups", "Adsorption of NMe3 on bare silicides and aluminides, changing the compound"], "definition": "The energy of the slab with one adsorbate, less those of the relaxed clean slab and the free adsorbate, so that a negative one means binding. It has no zero-point, thermal or spin–orbit term.", "method": "Plane-wave PAW DFT, with a dipole correction and Gaussian smearing of 0.2 eV, extrapolated to none. r²SCAN+rVV10 relaxed the slabs at a cutoff of 570 eV with a shifted 2×2 mesh, and their energies are single points with a shifted 3×3 mesh. rev-vdW-DF2 and vdW-DF2 each relaxed the lowest structure and its references again, with no search of its own (so a looser form may be lower in it) and with the slab scaled to its own lattice, at 510 eV (570 for vdW-DF2). The free adsorbate is in a box, at Γ with 0.01 eV of smearing, relaxed from a conformer that the learned potential OrbMol chose. The DFT code's cutoffs are the middle of a smooth edge, and its single points have its search for lower electronic states. The slab's runs have no spin.", "slab": "The slab was cut from the bulk crystal, with 5 atomic layers. The lowest 2 are held at the bulk's places. Its cell has 40 Ni and 40 Si, and one adsorbate on one side, which is 0.89 per nm².", "search": "The learned potential PET-MAD with D3 and another learned potential proposed poses from 240 starts and 48 further moves. DFT took a few steps in 8 trials, and went on to relax 4. The search was for the whole molecule, and didn't look for its reactions, whose products may lie much lower. Starts were put in contact, so a barrier may lie between the gas and a structure here.", "known_errors": "This sort of face wasn't checked against measurements. On others r²SCAN+rVV10 mostly bound small adsorbates too strongly, with mean errors of 23% for atoms, radicals and CO on bare metals, 31% for other molecules there and 41% on bare conducting compounds. Against the RPA on its own structures, on Cu, Ru, Mo and TiN, r²SCAN+rVV10 bound molecules more strongly by 0.42 eV on average (44%, in 38 cases), and atoms and radicals by 0.45 eV (12%, in 17). rev-vdW-DF2 did so by 21% and 13%. In 70 random cases, two searches that were at least as thorough as this one differed by over 0.05 eV in five (by up to 1.2 eV, or about 50%), and in a sixth only one of them found a minimum with the molecule whole. So a lower structure is missed in a few per cent or more. In 25 cases, 1.3 to 2 times the area moved the energy by 0.02 eV on average (1%), and 0.19 at most. On ten metallic faces two more held layers moved CO's and O's energies by 0.06 eV on average (2%), and by 0.13 at most.", "notes": ["This five-layer slab takes a (1×2) distortion of up to 0.5 Å, which is calculated and not a measured one, and an adsorbate can change it.", "Relaxed again without the adsorbate, the slab ended 0.09 eV below its first form in r²SCAN+rVV10, and the energies count from that lower one. The search was then made again on the lowered slab, and its counts are of that second one."], "adsorption_energy_eV": {"r²SCAN+rVV10": -1.5, "rev-vdW-DF2": -1.35, "vdW-DF2": -0.94}, "agreement": "The 3 functionals agree on the sign. They span 0.56 eV, or 37% of r²SCAN+rVV10's value.", "log10_of_the_desorption_rate_per_s": {"about": "Only an estimate, which takes the binding energy for the barrier. Its prefactor of 1e16 per second is assumed, and could be off by two or three powers of ten. Each 0.1 eV of error in the energy is about another, and r²SCAN+rVV10 mostly binds too strongly, so the true rate is probably higher, and may lie outside the range. A reaction may come first.", "150 °C": {"r²SCAN+rVV10": -2, "range_over_the_functionals": [-2, 5]}, "300 °C": {"r²SCAN+rVV10": 3, "range_over_the_functionals": [3, 8]}}, "in_r²SCAN+rVV10": {"geometry": {"about": "A bond here is a distance within 0.4 Å of the sum of two covalent radii, or 0.3 Å with H.", "binding": "Its N is bonded to 1 Si of the surface.", "bonds_to_the_surface": {"adsorbate N (which had bonds to 3 C) to surface Si": {"ang": [2.05], "bond_index_ICOBI": [0.48]}}, "height_of_its_lowest_N_over_the_outermost_Ni_and_Si_ang": 1.79, "its_most_changed_bonds_free_and_adsorbed_ang": {"C–N": [[1.449, 1.484], [1.45, 1.483], [1.449, 1.48]], "C–H": [[1.106, 1.093], [1.106, 1.093], [1.106, 1.094], [1.091, 1.089]]}, "angles_free_and_adsorbed_deg": {"at its bonded N": [[110.8, 110.8, 110.8], [108.7, 108.7, 109.4]]}, "largest_move_in_the_slab_but_for_H_ang": {"Si": 0.27}, "shortest_distance_to_its_periodic_images_ang": 6.56}, "parts_of_the_energy_eV": {"straining_the_slab": 0.12, "straining_the_adsorbate": 0.07, "joining_the_two_in_those_shapes": -1.69}, "rVV10's_term_within_the_whole_eV": -0.43, "bader_charges_e": {"net_on_the_adsorbate's_atoms": -0.03, "at_its_closest_bonds_before_and_after": {"adsorbate N (which had bonds to 3 C)": [-1.03, -1.23], "surface Si": [0.37, 0.7]}}, "dipole_of_the_free_adsorbate_debye": 0.49, "work_function_clean_and_covered_eV": [4.69, 3.53], "other_relaxed_structures": [{"binding": "Its N is bonded to 1 Ni of the surface.", "closest_bonds": ["adsorbate N (which had bonds to 3 C) to surface Ni, 2.11 Å"], "energy_from_the_same_zero_eV": -1.3}], "structure": {"about": "In Å, from the slab's nearest atom, with z along the outward normal.", "cell_ang": [[10.179, 0.0, 0.0], [0.0, 11.095, 0.0], [0.0, 0.0, 28.0]], "adsorbate": ["C -0.48 -1.84 2.25", "N 0.13 -0.52 1.98", "C -0.59 0.51 2.77", "C 1.55 -0.53 2.40", "H -1.53 -1.81 1.96", "H 0.03 -2.60 1.66", "H -0.40 -2.07 3.31", "H -0.12 1.48 2.61", "H -0.55 0.25 3.83", "H -1.63 0.55 2.44", "H 2.09 -1.29 1.84", "H 1.60 -0.76 3.47", "H 1.99 0.44 2.20"], "nearest_atoms_of_the_slab": ["Si 0.00 0.00 0.00", "Ni -1.40 2.05 0.24", "Si -2.59 -3.17 -0.31", "Si 2.52 -3.18 -0.30", "Ni 1.11 1.98 -0.17", "Si -0.08 -3.54 -1.18", "Ni 3.68 2.02 0.23", "Ni 1.14 -5.11 0.23", "Ni 1.23 -1.65 -1.35", "Ni -1.29 -1.40 -1.37", "Ni -1.41 -5.07 -0.17", "Si 2.43 0.46 -1.18", "Si -0.13 4.04 0.14", "Ni 3.78 -1.41 -1.40", "Si -2.55 0.47 -1.11", "Ni -3.94 1.99 -0.15"]}}, "as_the_other_functionals_relaxed_it": {"rev-vdW-DF2": {"lattice_longer_by_percent": 0.9, "bond_from_its_N_to_Si_ang": 2.09}, "vdW-DF2": {"lattice_longer_by_percent": 4.0, "binding": "Its N is near enough to the surface's Si for a long or partial bond.", "distance_from_its_N_to_Si_ang": 2.22, "clean_slab's_largest_move_from_r²SCAN+rVV10's_scaled_one_ang": 0.5}}, "orbital_levels_from_the_vacuum_eV": {"about": "An empty level within 1.2 eV of the vacuum is left out.", "r²SCAN+rVV10": {"free_adsorbate": {"highest_filled": -5.11}}}, "runs_below": "They are those on the slab with its adsorbate, and any that ran out of memory. The references' had like inputs, and are left out with their warnings. The first steps were stopped after six on purpose, which the DFT code can call a failure.", "run_times": ["relaxations with a learned potential, and not DFT, 2 runs (93 atoms): 27 to 36 s each on one shared H100.", "search for poses with the learned potential PET-MAD-S 1.6.0 and D3, 2 runs (93 atoms): 1,001 to 1,155 s each on 16 vCPUs (AMD EPYC, Intel Xeon).", "r²SCAN+rVV10 first steps from several poses in the DFT code, 4 runs (93 atoms): 783 to 3,167 s each on 8 vCPUs (AMD EPYC, Intel Xeon).", "r²SCAN+rVV10 relaxation, 7 runs (93 atoms): 67 to 714 s each on 8 vCPUs (AMD EPYC, Intel Xeon).", "run in the DFT code that needed more memory, 2 runs: 371 to 1,059 s each on 8 vCPUs (AMD EPYC, Intel Xeon).", "r²SCAN+rVV10 single point, 2 runs (93 atoms): 276 to 405 s each on 16 vCPUs (AMD EPYC, Intel Xeon).", "r²SCAN+rVV10 single point, 3 runs (93 atoms): 299 to 559 s each on 8 vCPUs (AMD EPYC, Intel Xeon).", "rev-vdW-DF2 relaxation (93 atoms): 255 s on 8 vCPUs (Intel Xeon).", "rev-vdW-DF2 single point (93 atoms): 133 s on 8 vCPUs (AMD EPYC).", "vdW-DF2 relaxation (93 atoms): 503 s on 8 vCPUs (Intel Xeon).", "vdW-DF2 single point (93 atoms): 96 s on 8 vCPUs (AMD EPYC)."]}